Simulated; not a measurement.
{"formula": "NaCuPuCl6", "space_group": "P-31c", "property": "electric field gradients and quadrupole couplings", "method": {"name": "r²SCAN+U+rVV10 (U = 3 eV on Cu)", "program": "dft", "known_error": "In our tests on 74 crystals, none a known magnet or with a U, 83 quadrupole couplings lay typically 10% from the measured ones, but small ones can be far off, and in four salts with nearly degenerate d orbitals Fe's Mössbauer splittings were mostly 1.6 to 3 times too large."}, "notes": ["The gradients are for atoms at rest. Vzz is the tensor's principal value of largest size. A coupling is the size of eQVzz/h, for the isotope's tabulated quadrupole moment Q (Stone, IAEA, INDC(NDS)-0833, 2021).", "Spin–orbit coupling is left out, which can move the gradients at and beside Pu. In our tests it moved some heavy elements' by next to nothing, and Bi's in Bi₂Se₃ by over half.", "The remaining notes are on the crystal's structure and ground state.", "A partly filled 5f shell has several states in r²SCAN, and a calculation can end in one that is up to 0.1 eV per atom above the lowest, with another gap and another ranking of the magnetic orders.", "r²SCAN puts the filled 5f levels of plutonium too high and the empty ones too low, so the real gap may be much wider than r²SCAN's, as it was by 1.5 to 2 eV in our tests of three dioxides.", "r²SCAN+U+rVV10 can choose the wrong magnetic order, or give one to a crystal that really has none."], "caution": "The crystal's structure or ground state is in some doubt; see the notes after the results.", "values": {"sites": {"Na": {"Vzz_1e21_V_per_m2": -0.103, "asymmetry": 0.39, "isotope": "23Na", "quadrupole_coupling_size_MHz": 0.259, "highest_NQR_line_MHz": 0.133}, "Cu": {"Vzz_1e21_V_per_m2": -1.15, "asymmetry": 0.73, "Vzz_axis": "towards a neighbouring Cl", "isotope": "63Cu", "quadrupole_coupling_size_MHz": 6.12, "highest_NQR_line_MHz": 3.32}, "Pu": {"Vzz_1e21_V_per_m2": null}, "Cl": {"Vzz_1e21_V_per_m2": -6.05, "asymmetry": 0.48, "isotope": "35Cl", "quadrupole_coupling_size_MHz": 12.0, "highest_NQR_line_MHz": 6.2}}}, "structure": {"cell": {"a": 6.469, "c": 12.257}, "sites": [["Na", "2b", 0, 0, 0], ["Cu", "2c", "1/3", "2/3", 0.25], ["Pu", "2d", "2/3", "1/3", 0.25], ["Cl", "12i", 0.011, 0.3548, 0.1299]], "relaxed_in": "r²SCAN+U+rVV10 (U = 3 eV on Cu)", "starting_structure": "a calculated one from the Alexandria database"}, "ground_state": {"method": "r²SCAN+U+rVV10", "program": "dft", "energy_above_hull_meV_per_atom": 43, "magnetic_order": "ferromagnetic", "kind_of_order_is_decided_in_this_method": false}, "notes_on_the_results": {"notes": ["In 10²¹ V/m², Vzz comes out as −19.8 (asymmetry 0.01) at Pu. That isn't given as a value, since the f shell may be partly filled, and this calculation can't be relied on for which of its orbitals are filled.", "By Löwdin's projections, Cu's d orbitals hold 9.85 electrons, and dxy + dx²−y² − (dxz + dyz)/2 − dz² is −0.02, with z along the axis of Vzz. These counts move charge from anions to cations, so they compare only between sites with like neighbours, and to about 0.03 electron. A positive imbalance makes Vzz more positive, but uneven p orbitals, which aren't counted, often outweigh it.", "The gradients are those of the magnetic state, whose order, uneven filling of the orbitals or slight distortion can give a site a gradient or an asymmetry that the structure's symmetry forbids. Where it makes a site's atoms differ, the largest is given. Vzz runs from −6.05 to −5.81 at Cl. An NQR line leaves out the hyperfine field of that order, which would split it.", "The remaining notes are on the crystal's structure and ground state.", "The ground state's moments on plutonium are the spins alone, without the orbital moments that spin–orbit coupling brings. The real moments on plutonium, and their order, may be quite different, or they may vanish.", "The magnetic order is undecided, since the lowest states are too close to rank with confidence.", "A distortion to a lower symmetry strains the crystal by up to 1.2% and shifts atoms by up to 0.03 Å, which is averaged out in the structure that is given."]}, "run_times": {"this_property": ["r²SCAN+U+rVV10 single point with electric field gradients (36 atoms, 54 k-points, spin-polarised): 8.3 min on 16 vCPUs (Intel Xeon).", "r²SCAN+U+rVV10 single point (36 atoms, 54 k-points, spin-polarised): 6.9 min on 16 vCPUs (Intel Xeon).", "Together these used 4.1 vCPU-hours."]}}